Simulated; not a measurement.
{"formula": "Ca2NiAsN", "space_group": "P4/mmm", "property": "a calculation that gave no result", "of": {"calculation": "magnetocrystalline anisotropy", "settings": {"functional": "r2SCAN", "self-consistent": false}}, "method": {"name": "magnetocrystalline anisotropy, for the crystal as relaxed in r²SCAN", "program": "dft"}, "caution": "The crystal's structure or ground state is in some doubt; see the notes after the results.", "structure": {"cell": {"a": 5.108, "c": 3.487}, "sites": [["Ca", "2e", 0, 0.5, 0.5], ["Ni", "1a", 0, 0, 0], ["As", "1c", 0.5, 0.5, 0], ["N", "1b", 0, 0, 0.5]], "relaxed_in": "r²SCAN", "starting_structure": "a calculated one from the Alexandria database"}, "ground_state": {"method": "r²SCAN", "program": "dft", "energy_above_hull_meV_per_atom": 73, "magnetic_order": "ferromagnetic", "kind_of_order_is_decided_in_this_method": false}, "notes_on_the_results": {"notes": ["The anisotropy is not settled, since its moments vanish in this functional.", "The remaining notes are on the crystal's structure and ground state.", "DFT often gives a metal weak moments that the real one lacks, so this one's may not be real."]}, "run_times": {"this_calculation": ["r²SCAN single point with force-theorem magnetic anisotropy, stopped by an error, 3 runs (5 atoms, 432 k-points, spin-polarised): 18 to 45 s each on 16 vCPUs, summing to 83 s."]}}